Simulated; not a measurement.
{"formula": "Mn4OF8", "space_group": "Cc", "property": "relaxed structure and formation energy", "method": {"name": "r²SCAN+U (U = 1.7 eV on Mn)", "program": "dft", "known_error": "On oxides and halides with a U in our tests, it missed measured formation enthalpies by 0.03 eV per atom and volumes by 1% on average. Its competing phases and elements may have used any of our builds. Put on one zero, their energies agreed within 0.13 meV per atom in nine of ten, but about one magnetic run in fifty ended in another state."}, "notes": ["The hull is built from a list of measured and predicted phases of these elements, in the same method. Most of those were relaxed by a learned potential and then loosely by DFT, which in a few left the potential's cell as it was.", "The energies of the metals with a U, and of O₂, F₂ and Cl₂, each have a shift that is fitted to measured formation enthalpies.", "In our tests on fluorides of Cr and Co, the method favoured the metal's higher valence by about 0.2 eV per metal atom, which bears on the energy above the hull.", "A label such as Mn1 counts that element's sites, in the structure's order.", "The formation energy is relative to Mn's fitted energy, O₂'s fitted energy and F₂'s fitted energy.", "Its gap is called direct or indirect in the zone of the magnetic cell, which is twice as large as the crystal's primitive cell and folds its bands.", "In our tests on five chlorides and bromides, the gap in r²SCAN with a U was up to 1.5 eV too narrow. We have tested no fluoride, whose gap may be several eV too narrow.", "r²SCAN+U can choose the wrong magnetic order, or give one to a crystal that really has none."], "caution": "Some of these results are doubtful; see the notes after them.", "values": {"formation_energy_eV_per_atom": -2.69, "energy_above_hull_meV_per_atom": 82, "band_gap_eV": 1.54, "gap_is_direct": true, "least_direct_gap_eV": 1.54, "density_g_per_cm3": 3.62, "volume_Å3_per_atom": 13.68, "magnetic_order": "antiferromagnetic", "kind_of_order_is_decided_in_this_method": true, "net_moment_μB_per_formula_unit": 0.0, "dimensions_of_bonding": 3, "is_polar": true, "nearest_neighbours_Å": {"Mn–O": 1.84, "Mn–F": 1.86}, "neighbours": {"Mn1": "1 O at 1.84 Å and 5 F (4 at 1.88 to 2.07 and 1 at 2.42 Å)", "Mn2": "5 F at 1.86 to 2.32 Å and 1 O at 1.86 Å [MnF₅O octahedron, uneven bonds, angles 74 to 105°]", "Mn3": "5 F at 2.07 to 2.33 Å and 1 O at 2.07 Å [distorted MnF₅O trigonal prism]", "Mn4": "6 F at 2.05 to 2.17 Å", "O": "3 Mn (1 at 1.84, 1 at 1.86 and 1 at 2.07 Å)", "F1": "2 Mn at 1.86 and 2.12 Å (139° apart)", "F2 and F7": "2 Mn at 1.88 to 2.10 Å (139 to 146° apart)", "F3": "3 Mn (1 at 1.91, 1 at 2.17 and 1 at 2.33 Å)", "F4": "3 Mn (1 at 1.97, 1 at 2.07 and 1 at 2.42 Å, the nearest two 140° apart)", "F5 and F6": "3 Mn at 2.07 to 2.24 Å", "F8": "3 Mn (1 at 1.98, 1 at 2.07 and 1 at 2.32 Å, the nearest two 106° apart)"}, "shortest_distances_of_other_pairs_Å": {"Mn–Mn": 2.85}, "lowest_mixture_of_other_formulas": [{"formula": "Mn2F5", "space_group": "P-1", "share_of_atoms": 0.538, "formation_energy_eV_per_atom": -2.855, "structure_is_from": "our own calculations"}, {"formula": "MnF2", "space_group": "P4_2/mnm", "share_of_atoms": 0.346, "formation_energy_eV_per_atom": -2.953, "structure_is_from": "the Materials Project"}, {"formula": "MnO2", "space_group": "P4_2/mnm", "share_of_atoms": 0.115, "formation_energy_eV_per_atom": -1.836, "structure_is_from": "the Materials Project"}], "energy_above_that_mixture_meV_per_atom": 82}, "structure": {"cell": {"a": 9.86, "b": 5.072, "c": 14.268, "beta": 94.32}, "sites": [["Mn", "4a", 0, 0.0162, 0], ["Mn", "4a", 0.0099, 0.0137, 0.3009], ["Mn", "4a", 0.1867, 0.421, 0.4186], ["Mn", "4a", 0.1858, 0.4699, 0.6548], ["O", "4a", 0.0002, 0.2313, 0.4055], ["F", "4a", 0.0325, 0.2244, 0.7041], ["F", "4a", 0.0362, 0.3132, 0.0762], ["F", "4a", 0.1604, 0.1597, 0.5504], ["F", "4a", 0.1402, 0.1927, 0.8832], ["F", "4a", 0.161, 0.2815, 0.2694], ["F", "4a", 0.3098, 0.4231, 0.0421], ["F", "4a", 0.3539, 0.3422, 0.7358], ["F", "4a", 0.3824, 0.287, 0.4053]], "relaxed_in": "r²SCAN+U (U = 1.7 eV on Mn)", "before_relaxation": {"source": "a calculated one from the Materials Project", "space_group": "Cc", "cell": {"a": 9.541, "b": 5.417, "c": 15.015, "beta": 93.03}, "sites": [["Mn", "4a", 0, 0.0045, 0], ["Mn", "4a", 0.014, 0.0081, 0.3078], ["Mn", "4a", 0.166, 0.47, 0.4527], ["Mn", "4a", 0.1727, 0.4892, 0.6666], ["O", "4a", 0.0135, 0.2334, 0.4073], ["F", "4a", 0.028, 0.2711, 0.732], ["F", "4a", 0.039, 0.3159, 0.0627], ["F", "4a", 0.139, 0.199, 0.5662], ["F", "4a", 0.1405, 0.186, 0.8986], ["F", "4a", 0.1535, 0.2091, 0.2447], ["F", "4a", 0.3125, 0.4125, 0.0587], ["F", "4a", 0.344, 0.3723, 0.7444], ["F", "4a", 0.3615, 0.3382, 0.4128]]}}, "notes_on_the_results": {"notes": ["DFT reaches this structure both by itself and after a learned potential has taken the relaxation's first steps. No distortion of lower symmetry was looked for, except any that an order of spins or orbitals brings, so the crystal may be unstable against one.", "The crystal's relaxation moved far from the starting structure.", "Through its 0 to 1 O and 5 to 6 F, each Mn shares a face with 0 to 1 Mn, edges with 1 to 4 Mn, and corners with 4 to 7 Mn (Mn–F–Mn 108 to 146°).", "No other structure of this formula was found to lie lower.", "Occupations of the d shells' natural orbitals, out of 1 for each spin, with U = 1.7 eV on Mn: Mn1, majority 1.00, 0.99 × 3, 0.47 and minority 0.21, 0.10, 0.08, 0.07, 0.05; Mn2, majority 1.00, 0.99 × 3, 0.45 and minority 0.21, 0.10, 0.09, 0.07, 0.05; Mn3, majority 1.00 × 2, 0.99 × 2, 0.98 and minority 0.07, 0.06, 0.04, 0.03, 0.02; Mn4, majority 1.00 × 3, 0.99, 0.97 and minority 0.07, 0.06, 0.03 × 2, 0.02.", "The electrons with a U may settle in several states, and this is the lowest that a search found in this cell."]}, "run_times": {"relaxation_and_ground_state": ["The learned potential PET-OMat, first guess at the structure, which DFT may not use (26 atoms): 25 s on 4 vCPUs (AMD EPYC).", "r²SCAN+U single point, 80 runs (spin-polarised): from 14 s (26 atoms, 30 k-points, light settings) to 99 s (52 atoms, 60 k-points) on 16 vCPUs, summing to 26 min.", "r²SCAN+U single point, 2 runs (26 atoms, 24 k-points, spin-polarised): 32 to 42 s each on 4 vCPUs (AMD EPYC).", "r²SCAN+U search for the lowest filling of the orbitals, 3 runs (spin-polarised, light settings): from 55 s (52 atoms, 4 k-points) to 57 s (26 atoms, 9 k-points) on 4 vCPUs (AMD EPYC), summing to 2.8 min.", "r²SCAN+U relaxation, 4 runs (26 atoms, spin-polarised): from 24 s (30 k-points, 2 steps) to 55 s (24 k-points, 11 steps) on 16 vCPUs (AMD EPYC), summing to 2.7 min.", "r²SCAN+U single point with band energies, 2 runs (52 atoms, 60 k-points, spin-polarised): 52 s (bands at 6 k-points) and 2.3 min (bands at 44 k-points) on 16 vCPUs (AMD EPYC).", "Together these used 8.8 vCPU-hours."]}}